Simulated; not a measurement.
{"formula": "Sc2MgTiN", "space_group": "P4/mmm", "property": "relaxed structure and formation energy", "method": {"name": "r²SCAN", "program": "dft", "known_error": "On compounds other than oxides and halides in our tests, it missed measured formation enthalpies by 0.06 eV per atom and volumes by 1.6% on average. Its competing phases and elements may have used any of our builds. Put on one zero, their energies agreed within 0.13 meV per atom in nine of ten, but about one magnetic run in fifty ended in another state."}, "notes": ["A learned potential took the relaxation's first steps, and DFT finished it. No distortion of lower symmetry was looked for, except any that an order of spins or orbitals brings, so the crystal may be unstable against one.", "The hull is built from a list of measured and predicted phases of these elements, in the same method. Most of those were relaxed by a learned potential and then loosely by DFT, which in a few left the potential's cell as it was.", "In our tests the cohesive energies of 22 transition metals missed by 0.4 eV per atom on average, and a compound carries its elements' errors in proportion.", "The states at the Fermi level are averaged over about 0.1 eV.", "The formation energy is relative to hcp Sc (ferromagnetic in r²SCAN, unlike the real metal; the moments lower that metal by about 40 meV per Sc atom), hcp Mg, ω-Ti (lower in r²SCAN than its usual form) and N₂ molecules.", "Our list of phases has no other structure of this formula, so none was compared."], "caution": "Some of these results are doubtful; see the notes after them.", "values": {"formation_energy_eV_per_atom": -0.834, "energy_above_hull_meV_per_atom": 62, "cohesive_energy_eV_per_atom": 4.68, "band_gap_eV": 0.0, "states_at_fermi_level_per_eV_per_atom": 0.58, "unenhanced_sommerfeld_coefficient_mJ_per_K2_per_mol_of_atoms": 1.36, "density_g_per_cm3": 3.44, "volume_Å3_per_atom": 16.99, "magnetic_order": "none", "list_of_orders": [{"order": "parallel spins", "energy_meV_per_magnetic_atom": -1.2}, {"order": "no moments", "energy_meV_per_magnetic_atom": 0}], "dimensions_of_bonding": 3, "is_polar": false, "nearest_neighbours_Å": {"Ti–N": 2.11, "Sc–N": 2.24, "Sc–Mg": 3.08}, "neighbours": {"Sc": "2 N at 2.24 Å (180° apart), 4 Mg at 3.08 Å, 4 Ti at 3.08 Å and 4 Sc at 3.17 Å", "Mg": "8 Sc at 3.08 Å and 4 Ti at 3.17 Å [cuboctahedron]", "Ti": "2 N at 2.11 Å (180° apart), 8 Sc at 3.08 Å and 4 Mg at 3.17 Å", "N": "2 Ti at 2.11 Å and 4 Sc at 2.24 Å [NTi₂Sc₄ octahedron]"}, "lowest_mixture_of_other_formulas": [{"formula": "Sc3MgN", "space_group": "Pm-3m", "share_of_atoms": 0.5, "formation_energy_eV_per_atom": -0.901, "structure_is_from": "Alexandria"}, {"formula": "Ti2N", "space_group": "P4_2/mnm", "share_of_atoms": 0.3, "formation_energy_eV_per_atom": -1.458, "structure_is_from": "the Materials Project"}, {"formula": "ScMg", "space_group": "Pm-3m", "share_of_atoms": 0.2, "formation_energy_eV_per_atom": -0.039, "structure_is_from": "the Materials Project"}], "energy_above_that_mixture_meV_per_atom": 62}, "structure": {"cell": {"a": 4.489, "c": 4.215}, "sites": [["Sc", "2e", 0, 0.5, 0.5], ["Mg", "1a", 0, 0, 0], ["Ti", "1c", 0.5, 0.5, 0], ["N", "1d", 0.5, 0.5, 0.5]], "relaxed_in": "r²SCAN", "before_relaxation": {"source": "a calculated one from the Alexandria database", "space_group": "P4/mmm", "cell": {"a": 4.506, "c": 4.225}, "sites": [["Sc", "2e", 0, 0.5, 0.5], ["Mg", "1a", 0, 0, 0], ["Ti", "1c", 0.5, 0.5, 0], ["N", "1d", 0.5, 0.5, 0.5]]}}, "notes_on_the_results": {"notes": ["This is the lowest state found from eight collinear starts. The list's distances and energies, per Ti, are from rougher runs with fewer k-points, on the structure relaxed from parallel spins. The differences below zero are too small for those runs to tell, and the lowest had no final run."]}, "run_times": {"relaxation_and_ground_state": ["The learned potential PET-MAD, first guess at the structure, which DFT may not use (5 atoms): 13 s on 4 vCPUs (AMD EPYC).", "r²SCAN single point, 12 runs: from 6 s (5 atoms, 360 k-points, light settings) to 27 s (10 atoms, 180 k-points, spin-polarised, light settings) on 4 vCPUs (AMD EPYC), summing to 2.7 min.", "r²SCAN relaxation, 2 runs (5 atoms, 432 k-points, spin-polarised, 6 steps): 25 to 27 s each on 4 vCPUs (AMD EPYC).", "r²SCAN single point with band energies (5 atoms, 500 k-points, bands at 249 k-points): 12 s on 4 vCPUs (AMD EPYC).", "Together these used 16 vCPU-minutes."]}}